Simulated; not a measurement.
{"formula": "Sc2ZrGa9", "space_group": "P4/mmm", "property": "relaxed structure and formation energy", "method": {"name": "r²SCAN", "program": "dft", "known_error": "On alloys and other crystals with few anions or none in our tests, it missed measured formation enthalpies by 0.05 eV per atom and volumes by 1.5% on average. Its competing phases and elements may have used any of our builds. Put on one zero, their energies agreed within 0.13 meV per atom in nine of ten, but about one magnetic run in fifty ended in another state."}, "notes": ["A learned potential took the relaxation's first steps, and DFT finished it. No distortion of lower symmetry was looked for, except any that an order of spins or orbitals brings, so the crystal may be unstable against one.", "The hull is built from a list of measured and predicted phases of these elements, in the same method. Most of those were relaxed by a learned potential and then loosely by DFT, which in a few left the potential's cell as it was.", "In our tests the cohesive energies of 22 transition metals missed by 0.4 eV per atom on average, and a compound carries its elements' errors in proportion.", "The states at the Fermi level are averaged over about 0.1 eV.", "A label such as Ga1 counts that element's sites, in the structure's order.", "The formation energy is relative to hcp Sc (ferromagnetic in r²SCAN, unlike the real metal; the moments lower that metal by about 40 meV per Sc atom), ω-Zr (lower in r²SCAN than its usual form) and α-Ga.", "Our list of phases has no other structure of this formula, so none was compared."], "values": {"formation_energy_eV_per_atom": -0.507, "energy_above_hull_meV_per_atom": 9, "cohesive_energy_eV_per_atom": 3.78, "band_gap_eV": 0.0, "states_at_fermi_level_per_eV_per_atom": 0.37, "unenhanced_sommerfeld_coefficient_mJ_per_K2_per_mol_of_atoms": 0.86, "density_g_per_cm3": 6.61, "volume_Å3_per_atom": 16.94, "magnetic_order": "none", "dimensions_of_bonding": 3, "is_polar": false, "nearest_neighbours_Å": {"Ga–Ga": 2.86, "Sc–Ga": 2.86, "Zr–Ga": 2.89}, "neighbours": {"Sc": "12 Ga (4 at 2.86, 4 at 2.88 and 4 at 2.89 Å) [cuboctahedron]", "Zr": "12 Ga (4 at 2.89 and 8 at 2.90 Å) [cuboctahedron]", "Ga1": "4 Zr at 2.89 Å and 8 Ga at 2.90 Å [cuboctahedron]", "Ga2": "8 Ga (4 at 2.88 and 4 at 2.89 Å) and 4 Sc at 2.88 Å [cuboctahedron]", "Ga3": "8 Ga (4 at 2.86 and 4 at 2.88 Å) and 4 Sc at 2.89 Å [cuboctahedron]", "Ga4": "2 Sc at 2.86 Å, 8 Ga (2 at 2.86, 4 at 2.89 and 2 at 2.90 Å) and 2 Zr at 2.90 Å [cuboctahedron]"}, "lowest_mixture_of_other_formulas": [{"formula": "ScGa3", "space_group": "Pm-3m", "share_of_atoms": 0.667, "formation_energy_eV_per_atom": -0.513, "structure_is_from": "the Materials Project"}, {"formula": "ZrGa3", "space_group": "I4/mmm", "share_of_atoms": 0.333, "formation_energy_eV_per_atom": -0.521, "structure_is_from": "the Materials Project"}], "energy_above_that_mixture_meV_per_atom": 9}, "structure": {"cell": {"a": 4.082, "c": 12.2}, "sites": [["Sc", "2g", 0, 0, 0.333], ["Zr", "1a", 0, 0, 0], ["Ga", "1c", 0.5, 0.5, 0], ["Ga", "2e", 0, 0.5, 0.5], ["Ga", "2h", 0.5, 0.5, 0.3337], ["Ga", "4i", 0, 0.5, 0.1693]], "relaxed_in": "r²SCAN", "before_relaxation": {"source": "a calculated one from the Alexandria database", "space_group": "P4/mmm", "cell": {"a": 4.116, "c": 12.392}, "sites": [["Sc", "2g", 0, 0, 0.3316], ["Zr", "1a", 0, 0, 0], ["Ga", "1c", 0.5, 0.5, 0], ["Ga", "2e", 0, 0.5, 0.5], ["Ga", "2h", 0.5, 0.5, 0.3344], ["Ga", "4i", 0, 0.5, 0.1685]]}}, "notes_on_the_results": {"notes": ["The relaxed crystal is itself among the listed phases, one from Alexandria.", "No moments survive from a start with parallel spins."]}, "run_times": {"relaxation_and_ground_state": ["The learned potential PET-MAD, first guess at the structure, which DFT may not use (12 atoms): 12 s on 4 vCPUs (AMD EPYC).", "r²SCAN single point, 4 runs (12 atoms): from 8 s (144 k-points, light settings) to 24 s (432 k-points) on 4 vCPUs (AMD EPYC), summing to 59 s.", "r²SCAN relaxation, 2 runs (12 atoms): 10 s (243 k-points, 4 steps) and 11 s (432 k-points, 5 steps) on 16 vCPUs (AMD EPYC).", "r²SCAN single point with band energies (12 atoms, 256 k-points, bands at 130 k-points): 13 s on 16 vCPUs (AMD EPYC).", "Together these used 14 vCPU-minutes."]}}